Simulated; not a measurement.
{"formula": "La3Ni13B2", "space_group": "P6/mmm", "property": "electric field gradients and quadrupole couplings", "method": {"name": "r²SCAN", "program": "our DFT code", "known_error": "In our tests on 74 crystals, none a known magnet or with a U, 83 quadrupole couplings lay typically 10% from the measured ones, but small ones can be far off, and in four salts with nearly degenerate d orbitals Fe's Mössbauer splittings were mostly 1.6 to 3 times too large."}, "notes": ["The gradients are for atoms at rest. Vzz is the tensor's principal value of largest size. A coupling is the size of eQVzz/h, for the isotope's tabulated quadrupole moment Q (Stone, IAEA, INDC(NDS)-0833, 2021). A site's number counts its element's sites in the structure's order.", "The gradients are those of the magnetic state, whose order, uneven filling of the orbitals or slight distortion can give a site a gradient or an asymmetry that the structure's symmetry forbids. Where it makes a site's atoms differ, the largest is given. An NQR line leaves out the hyperfine field of that order, which would split it."], "caution": "Some of these results are doubtful; see the notes after them.", "structure": {"cell": {"a": 5.039, "c": 10.859}, "sites": [["La", "1a", 0, 0, 0], ["La", "2e", 0, 0, 0.3277], ["Ni", "3g", 0.5, 0, 0.5], ["Ni", "4h", "1/3", "2/3", 0.3192], ["Ni", "6i", 0.5, 0, 0.1319], ["B", "2c", "1/3", "2/3", 0]], "relaxed_in": "r²SCAN", "starting_structure": "a calculated one from the Materials Project"}, "values": {"sites": {"La1": {"Vzz_1e21_V_per_m2": 30.4, "asymmetry": 0.0, "isotope": "139La", "quadrupole_coupling_size_MHz": 151, "highest_NQR_line_MHz": 32.5}, "La2": {"Vzz_1e21_V_per_m2": 10.6, "asymmetry": 0.0, "isotope": "139La", "quadrupole_coupling_size_MHz": 53.0, "highest_NQR_line_MHz": 11.3}, "Ni1": {"Vzz_1e21_V_per_m2": -1.52, "asymmetry": 0.35, "isotope": "61Ni", "quadrupole_coupling_size_MHz": 5.95, "highest_NQR_line_MHz": 3.03}, "Ni2": {"Vzz_1e21_V_per_m2": -1.36, "asymmetry": 0.0, "isotope": "61Ni", "quadrupole_coupling_size_MHz": 5.31, "highest_NQR_line_MHz": 2.65}, "Ni3": {"Vzz_1e21_V_per_m2": -3.23, "asymmetry": 0.94, "isotope": "61Ni", "quadrupole_coupling_size_MHz": 12.7, "highest_NQR_line_MHz": 7.19}, "B": {"Vzz_1e21_V_per_m2": -0.44, "asymmetry": 0.0, "Vzz_axis": "along c", "isotope": "11B", "quadrupole_coupling_size_MHz": 0.434, "highest_NQR_line_MHz": 0.217}}}, "ground_state": {"method": "r²SCAN", "program": "our DFT code", "energy_above_hull_meV_per_atom": 5, "magnetic_order": "antiferromagnetic", "kind_of_order_is_decided_in_this_method": false}, "notes_on_the_results": {"notes": ["By Löwdin's projections, B's p orbital along the axis of Vzz holds 1.02 electrons, and the two across it 0.89 each on average. These counts move charge from anions to cations, so they compare only between sites with like neighbours, and to about 0.03 electron. In our tests an imbalance of under 0.2 electron followed the gradient poorly.", "The gradient at Ni1, Ni2 and Ni3 is less sure than the known error says. In our repeats of gradients over 0.3 × 10²¹ V/m² that passed our other checks, our DFT code's and VASP's sizes differed by over a quarter at 17 of 48 sites of Ni and 12 of 44 of Ir, against 4% of all others.", "At La1, La2, Ni1, Ni2 and Ni3, a coarser mesh of k-points may change the gradient by up to a quarter, or by 0.04 × 10²¹ V/m² where it is small.", "Where the asymmetry is near 1, Vzz's sign and axis say little.", "The remaining notes are on the crystal's structure and ground state.", "The magnetic order is undecided, since the lowest states are too close to rank with confidence. DFT often gives a metal weak moments that the real one lacks, so this one's may not be real."]}, "run_times": {"this_property": ["Our DFT code, r²SCAN single point with electric field gradients, 2 runs (36 atoms, spin-polarised): 50 s (128 k-points) and 62 s (300 k-points) on 16 vCPUs (AMD EPYC).", "Our DFT code, r²SCAN single point (36 atoms, 300 k-points, spin-polarised): 97 s on 16 vCPUs (AMD EPYC).", "Together these used 56 vCPU-minutes."]}}